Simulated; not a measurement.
{"formula": "Mg5Zn4Sn", "space_group": "P4/mmm", "property": "optical response and colour of a metal", "method": {"name": "r²SCAN", "program": "dft", "known_error": "In our tests on 21 metals, its reflectance near 633 nm missed the measured one by 4 percentage points in the median, but by 19 to 28 in copper, TiN and AuAl₂, and in an earlier test by 38 in VN."}, "notes": ["The spectrum is that of independent particles, without local fields or spin–orbit coupling. The free electrons' damping isn't calculated, but taken as 0.1 eV. The transitions between bands are smeared by 0.1 eV, and their lifetimes, which would smooth peaks and dips, are left out.", "A reflectance is a flat surface's at normal incidence, and the colour is that of its mirror reflection in daylight. They and ε are means over polarisations. The film is free-standing and has that mean ε, and the sunlight is AM1.5G. The sphere is far smaller than the wavelength, and a value for a range is a mean over photon energy. The dip is the lowest clear local minimum from 390 to 750 nm, and its place is only rough.", "The lowest plasmon is taken as the first energy at which ε₁ rises through zero with an ε₂ under 2, or under 5 if that zero is sharp. The strongest peak of energy loss can lie far higher. Over 8 eV ε₁ often grazes zero, so the plasmon can be many eV wide, and another zero could have counted. Its energy hasn't been tested against measurement."], "values": {"unscreened_plasma_energy_of_free_electrons_eV": 8.19, "least_unscreened_plasma_energy_over_polarisations_eV": 7.54, "polarisation_of_plasmon_and_onset": "across c", "lowest_plasmon_eV": 12.1, "interband_onset_eV": null, "reflectance_percent": {"450 nm": 81, "550 nm": 76, "633 nm": 81, "650 nm": 84}, "permittivity_at_633_nm": {"ε1": -22, "ε2": 13}, "dip_in_reflectance": {"wavelength_nm": 550, "reflectance_percent": 76}, "interband_ε2": {"0.5 eV": 163, "0.75 eV": 74, "1 eV": 50, "1.25 eV": 24, "1.5 eV": 15, "2 eV": 13, "3 eV": 7.6, "5 eV": 2.1}, "plasmonic_quality_−ε1/ε2_at_633_nm": 1.7, "colour_CIELAB": {"L*": 91, "a*": 2, "b*": -2, "C*": 3}, "sunlight_absorbed_by_an_opaque_piece_percent": 14, "daylight_through_a_10_nm_film_percent": 19, "width_of_hyperbolic_range_eV": 0.0, "absorption_of_a_small_sphere_in_water_um2_per_um3": {"400 to 700 nm": 8.3, "700 to 1350 nm": 1.0}, "mean_interband_ε2_from_800_to_2500_nm": 54}, "structure": {"cell": {"a": 3.231, "c": 17.863}, "sites": [["Mg", "1a", 0, 0, 0], ["Mg", "2g", 0, 0, 0.1854], ["Mg", "2g", 0, 0, 0.3731], ["Zn", "2h", 0.5, 0.5, 0.0928], ["Zn", "2h", 0.5, 0.5, 0.2791], ["Sn", "1d", 0.5, 0.5, 0.5]], "relaxed_in": "r²SCAN", "starting_structure": "a calculated one from the Alexandria database"}, "ground_state": {"method": "r²SCAN", "program": "dft", "energy_above_hull_meV_per_atom": 116, "magnetic_order": "none"}, "notes_on_the_results": {"notes": ["The free electrons' plasma energy is 8.19 eV (8.5 across c and 7.5 along c). The plasmon is given for light polarised across c, where the crystal conducts best. With the transitions between bands, the lowest plasmon lies at 12.10 eV, where that polarisation's ε₁ rises through zero and ε₂, with the free electrons' part, is 0.30.", "Up to 8 eV, the mean ε₂ of the transitions between bands has a local peak of 17 at 2.2 eV. For light polarised across c, the ε₂ of the transitions between bands is already over 1 at 0.3 eV, the lowest energy that is looked at, so no onset is given. A clear window, in which it stays under 1 just above the plasmon, is looked for only where the plasmon lies under 5 eV.", "At 633 nm, by axis, ε is −24 + 11i across c and −16 + 17i along c. Depending on the polarisation, it reflects 85% across c and 73% along c, a contrast of 12 points.", "The absorption of a small sphere of it in water has no strong, clear peak between 0.5 and 5 eV, but rises to 101 μm² per μm³ by 5 eV. The sphere's plasmon needs ε₁ near −3.5 and a small ε₂."]}, "run_times": {"this_property": ["r²SCAN single point with independent-particle optics (10 atoms, 507 k-points, 114 bands, k·p interpolation between the k-points): 96 s on 4 vCPUs (Intel Xeon)."]}}